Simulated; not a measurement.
{"formula": "Bi3AsTe3S3", "space_group": "R3m", "property": "Bader charges", "method": {"name": "r²SCAN+rVV10, with Bader's analysis of the density", "program": "our DFT code", "known_error": "In our tests on over 100 crystals, our DFT code's and VASP's mean charges of an element differed by 0.01 e in the median, and by about 0.3 e at most, in perchlorates, where our DFT code's match a calculation with all the electrons."}, "notes": ["Sites are numbered by element in the order of the structure's list, and are given only where an element's atoms differ by 0.05 e or more.", "A Bader charge is not an oxidation state: in a salt it's usually smaller, and in an alloy it also counts how the atoms share the space.", "Our own script averages the atoms' charges, and gives any maximum of the density on a bond between two like atoms of a non-metal or metalloid to those atoms.", "The values leave out spin–orbit coupling.", "The remaining notes are on the crystal's structure and ground state.", "Without spin–orbit coupling, the gap in r²SCAN+rVV10 of a compound of Pb, Bi or Po can be far wider than the real one, as it is in PbTe and Bi₂Te₃.", "With spin–orbit coupling a gap in r²SCAN+rVV10 is usually too narrow, so it needn't be nearer the real one than the gap without."], "structure": {"cell": {"a": 4.109, "c": 58.888}, "sites": [["Bi", "3a", 0, 0, 0], ["Bi", "3a", 0, 0, 0.1049], ["Bi", "3a", 0, 0, 0.4996], ["As", "3a", 0, 0, 0.6104], ["Te", "3a", 0, 0, 0.1977], ["Te", "3a", 0, 0, 0.4072], ["Te", "3a", 0, 0, 0.9176], ["S", "3a", 0, 0, 0.3034], ["S", "3a", 0, 0, 0.6905], ["S", "3a", 0, 0, 0.8029]], "relaxed_in": "r²SCAN+rVV10", "starting_structure": "a calculated one, made by putting other elements into a structure from the Materials Project or the Crystallography Open Database and relaxing it with the learned potential PET-OMat"}, "values": {"mean_charges_e": {"Bi": 1.07, "As": 0.42, "Te": -0.3, "S": -0.9}, "charges_of_unlike_sites_e": {"Bi1": 1.33, "Bi2": 0.91, "Bi3": 0.96, "Te1": -0.47, "Te2": -0.37, "Te3": -0.06, "S1": -0.86, "S2": -0.85, "S3": -1.0}, "mean_basin_volumes_Å3": {"Bi": 23.9, "As": 20.1, "Te": 37.9, "S": 27.2}}, "ground_state": {"method": "r²SCAN+rVV10", "program": "our DFT code", "energy_above_hull_meV_per_atom": 39, "magnetic_order": "none"}, "run_times": {"this_property": ["Our DFT code, r²SCAN+rVV10 single point with Bader charges (10 atoms, 169 k-points): 48 s on 4 vCPUs (AMD EPYC)."]}}